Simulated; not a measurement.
{"formula": "Ti2BiSe", "space_group": "P2_1/c", "property": "magnetic ground state among collinear orders", "method": {"name": "r²SCAN", "program": "dft", "known_error": "On metals with no moment on V to Ni or in an f shell in our tests, it told rightly whether a magnet has a net moment or is an antiferromagnet in 4 of 7, gave moments to 7 of 18 that have no magnetic order, and made weak magnets' moments several times too large. Its competing phases and elements may have used any of our builds. Put on one zero, their energies agreed within 0.13 meV per atom in nine of ten, but about one magnetic run in fifty ended in another state."}, "notes": ["The moments are spins alone, and a site's is that within a sphere whose radius is about 0.4 of its atom's shortest bond.", "A label such as Ti1 counts that element's sites, in the structure's order.", "The values with spin–orbit coupling rest on a further run, with no atom moved and the spins started along c. All the others leave it out.", "r²SCAN can give a metal moments that are too large, or that the real one lacks, and can choose the wrong order."], "caution": "Some of these results are doubtful; see the notes after them.", "values": {"magnetic_order": "antiferromagnetic", "kind_of_order_is_decided_in_this_method": true, "net_moment_μB_per_formula_unit": 0.0, "site_moments_μB": {"Ti1": [0.34, -0.34], "Ti2": [0.67, -0.67], "Bi": [0.04, -0.04]}, "with_spin_orbit": {"sizes_of_spin_moments_μB": {"Ti": {"from": 0.35, "to": 0.69}}}, "without_it_on_the_same_k_points": {"sizes_of_spin_moments_μB": {"Ti": {"from": 0.34, "to": 0.67}}}, "list_of_orders": [{"order": "the ground state's order (spins opposed in all of the Ti1–Ti1 pairs at 2.97 Å, none of the Ti1–Ti2 pairs at 3.21 Å, none of the Ti2–Ti2 pairs at 3.23 Å, all of the Ti1–Ti2 pairs at 3.24 Å, none of the Ti2–Ti2 pairs at 3.90 Å, all of the Ti1–Ti1 pairs at 4.86 Å, none of the Ti1–Ti2 pairs at 4.88 Å and none at 5.03 Å)", "energy_meV_per_magnetic_atom": -16.0}, {"order": "spins opposed in all of the Ti1–Ti1 pairs at 2.97 Å, none of the Ti1–Ti2 pairs at 3.21 Å, half of the Ti2–Ti2 pairs at 3.23 Å, all of the Ti1–Ti2 pairs at 3.24 Å, all of the Ti2–Ti2 pairs at 3.90 Å, half of the Ti1–Ti1 pairs at 4.86 Å, half of the Ti1–Ti2 pairs at 4.88 Å and half at 5.03 Å", "energy_meV_per_magnetic_atom": -14.8}, {"order": "spins opposed in all of the Ti1–Ti1 pairs at 2.97 Å, none of the Ti1–Ti2 pairs at 3.21 Å, all of the Ti2–Ti2 pairs at 3.23 Å, all of the Ti1–Ti2 pairs at 3.24 Å, none of the Ti2–Ti2 pairs at 3.90 Å, none of the Ti1–Ti1 pairs at 4.86 Å, all of the Ti1–Ti2 pairs at 4.88 Å and all at 5.03 Å", "energy_meV_per_magnetic_atom": -12.8}, {"order": "parallel spins (0.4 μB on Ti)", "energy_meV_per_magnetic_atom": 0}]}, "structure": {"cell": {"a": 7.625, "b": 6.703, "c": 6.45, "beta": 90.09}, "sites": [["Ti", "4e", 0.0981, 0.1876, 0.4989], ["Ti", "4e", 0.3252, 0.7051, 0.996], ["Bi", "4e", 0.3828, 0.0985, 0.7819], ["Se", "4e", 0.1135, 0.5782, 0.7126]], "relaxed_in": "r²SCAN", "starting_structure": "a calculated one from the Alexandria database"}, "ground_state": {"method": "r²SCAN", "program": "dft", "energy_above_hull_meV_per_atom": 42}, "notes_on_the_results": {"notes": ["By their coarse meshes of k-points, the list's energies can be several meV off.", "Spins are opposed in all of the Ti1–Ti1 pairs at 2.93 Å and in none of the Ti1–Ti2 pairs at 3.15 Å. The pairs that Se bridges at over 140° are Ti–Se–Ti at 4.90 Å (144°), all parallel.", "This is the lowest state found from 55 collinear starts. The list's distances and energies, per Ti, are from rougher runs with fewer k-points, on the structure relaxed from parallel spins. With the two compared states relaxed and with the full k-points, this state lies 19.5 meV per Ti below parallel spins. The list leaves out further states, from −11.4 up."]}}